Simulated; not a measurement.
{"series": "Binding of NO₃⁻, to give Sn(II) with n × nitrate, at a net charge of +2 − n", "what_changes": "the number of ligands, n", "about": "These values are gathered from the members' own records, and the series may have further members that aren't given here. A pair of members is compared in the methods that have both. The methods disagree on it if two put it in opposite orders, each by more than any stated margin, and it's otherwise too close to tell if one is within that margin. Signs are counted likewise. A percentage is null where the mean size is within the margin. Agreement between methods doesn't show that they're right.", "quantities": [{"quantity": "log₁₀ K of binding, with 12 outer waters", "methods_and_checks": ["Single points in def2-TZVPD and SMD water, with any CCSD(T) in a local approximation (DLPNO) and near its basis limit, on B3LYP-D4's structures and vibrations of the lowest forms that a learned potential proposed, at 25 °C. Any CCSD(T) has ωB97M-V's outer waters. All methods share their arrangements, which scatter by about 6 kJ/mol a solute, so small differences between members may be chance. Against 553 binding constants that were measured, or follow from measured constants, ωB97M-V's values with 12 outer waters were 2.5 powers of ten off on average (50% of their mean size), with a mean error of +1.8. The other methods' average misses were: PBE0-D3(BJ) 3.3, r²SCAN-D4 2.9, CCSD(T) 2.5 (on 131). Between like-charged cases that differ only in the ion or the ligand, the 2741 changes were off by 67% of their measured mean size, and 92% of the 1754 of a power of ten or more had the right sign. Within one oxidation state, the 2708 changes were off by 67% of their measured mean size, and 92% of the 1736 of a power of ten or more had the right sign. The check of ωB97M-V, whose marks were 2 powers of ten, 50% and 85%, was missed."], "members": [{"member": "n = 1", "note": "[Sn(H₂O)₅]²⁺ + NO₃⁻ ⇌ [Sn(NO₃)(H₂O)₃]⁺ + 2 H₂O.", "ωB97M-V": 1.0, "PBE0-D3(BJ)": 1.8, "r²SCAN-D4": 1.9}, {"member": "n = 2", "note": "[Sn(NO₃)(H₂O)₃]⁺ + NO₃⁻ ⇌ [Sn(NO₃)₂(H₂O)₂] + H₂O.", "ωB97M-V": -3.5, "PBE0-D3(BJ)": -4.1, "r²SCAN-D4": -4.2}], "agreement": {"margin": 0.5, "all methods": {"on_each_member's_sign": {"agree": 2, "disagree": 0}, "on_each_pair's_order": {"agree": 1, "disagree": 0}}, "PBE0-D3(BJ) against ωB97M-V": {"on_each_member's_sign": {"agree": 2, "disagree": 0}, "on_each_pair's_order": {"agree": 1, "disagree": 0}, "mean_difference": 0.1, "mean_absolute_difference_as_percent_of_the_mean_size": 31.1, "mean_absolute_difference_in_changes_between_members_as_percent_of_their_mean_size": 31.1}, "r²SCAN-D4 against ωB97M-V": {"on_each_member's_sign": {"agree": 2, "disagree": 0}, "on_each_pair's_order": {"agree": 1, "disagree": 0}, "mean_difference": 0.1, "mean_absolute_difference_as_percent_of_the_mean_size": 35.6, "mean_absolute_difference_in_changes_between_members_as_percent_of_their_mean_size": 35.6}}}, {"quantity": "log₁₀ K of binding, with no outer waters", "methods_and_checks": ["Single points in def2-TZVPD and SMD water, with any CCSD(T) in a local approximation (DLPNO) and near its basis limit, on B3LYP-D4's structures and vibrations of the lowest forms that a learned potential proposed, at 25 °C. Each species' form was chosen by ωB97M-V, allowing for outer waters, and so needn't be its lowest without them, or in another method. Against 553 binding constants that were measured, or follow from measured constants, ωB97M-V's values with no outer waters were 9.3 powers of ten off on average (185% of their mean size), with a mean error of +9.3. The other methods' average misses were: PBE0-D3(BJ) 10.0, r²SCAN-D4 10.1, LC-ωPBE-D3(BJ) 10.4, CCSD(T) 9.1 (on 188). Between like-charged cases that differ only in the ion or the ligand, the 2741 changes were off by 121% of their measured mean size, and 93% of the 1754 of a power of ten or more had the right sign. Within one oxidation state, the 2708 changes were off by 120% of their measured mean size, and 93% of the 1736 of a power of ten or more had the right sign. The check of ωB97M-V, whose marks were 2 powers of ten, 50% and 85%, was missed."], "members": [{"member": "n = 1", "note": "[Sn(H₂O)₅]²⁺ + NO₃⁻ ⇌ [Sn(NO₃)(H₂O)₃]⁺ + 2 H₂O.", "ωB97M-V": 3.7, "PBE0-D3(BJ)": 3.4, "r²SCAN-D4": 3.9, "LC-ωPBE-D3(BJ)": 3.9, "CCSD(T)": 5.9}, {"member": "n = 2", "note": "[Sn(NO₃)(H₂O)₃]⁺ + NO₃⁻ ⇌ [Sn(NO₃)₂(H₂O)₂] + H₂O.", "ωB97M-V": 1.7, "PBE0-D3(BJ)": 1.2, "r²SCAN-D4": 2.3, "LC-ωPBE-D3(BJ)": 0.9, "CCSD(T)": 2.3}], "agreement": {"margin": 0.5, "all methods": {"on_each_member's_sign": {"agree": 2, "disagree": 0}, "on_each_pair's_order": {"agree": 1, "disagree": 0}}, "PBE0-D3(BJ) against ωB97M-V": {"on_each_member's_sign": {"agree": 2, "disagree": 0}, "on_each_pair's_order": {"agree": 1, "disagree": 0}, "mean_difference": -0.4, "mean_absolute_difference_as_percent_of_the_mean_size": 14.8, "mean_absolute_difference_in_changes_between_members_as_percent_of_their_mean_size": 10.0}, "r²SCAN-D4 against ωB97M-V": {"on_each_member's_sign": {"agree": 2, "disagree": 0}, "on_each_pair's_order": {"agree": 1, "disagree": 0}, "mean_difference": 0.4, "mean_absolute_difference_as_percent_of_the_mean_size": 14.8, "mean_absolute_difference_in_changes_between_members_as_percent_of_their_mean_size": 20.0}, "LC-ωPBE-D3(BJ) against ωB97M-V": {"on_each_member's_sign": {"agree": 2, "disagree": 0}, "on_each_pair's_order": {"agree": 1, "disagree": 0}, "mean_difference": -0.3, "mean_absolute_difference_as_percent_of_the_mean_size": 18.5, "mean_absolute_difference_in_changes_between_members_as_percent_of_their_mean_size": 50.0}, "CCSD(T) against ωB97M-V": {"on_each_member's_sign": {"agree": 2, "disagree": 0}, "on_each_pair's_order": {"agree": 1, "disagree": 0}, "mean_difference": 1.4, "mean_absolute_difference_as_percent_of_the_mean_size": 51.9, "mean_absolute_difference_in_changes_between_members_as_percent_of_their_mean_size": 80.0}}}, {"quantity": "the product's shortest bond from the centre to that ligand, in Å", "methods_and_checks": ["B3LYP-D4 in C-PCM water, with no outer waters. Each species' form was chosen by ωB97M-V, allowing for outer waters, and so needn't be its lowest without them, or in another method."], "members": [{"member": "n = 1", "note": "In [Sn(NO₃)(H₂O)₃]⁺.", "B3LYP-D4": 2.296}, {"member": "n = 2", "note": "In [Sn(NO₃)₂(H₂O)₂].", "B3LYP-D4": 2.309}]}]}